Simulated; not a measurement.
{"material": "amorphous Si₇₃Ca₁₉Y₈ oxide", "family": "silicate glasses and oxynitrides", "design": {"base": "Si", "second": "Ca", "second_percent": 19, "third": "Y", "third_percent": 8, "fourth": null, "fourth_percent": 0, "nitrogen": 0}, "nominal_atomic_percent": {"Ca": 6.86, "O": 63.9, "Si": 26.35, "Y": 2.89}, "method": "One cell of this glass, which learned potentials quenched from the melt and DFT then relaxed. One cell's values scatter about the glass's. Springs kept the hot anions from pairing. So fast a quench leaves more disorder than a real glass has, and the composition may really crystallise or unmix. VASP then calculated the cells in r²SCAN+rVV10 at one k-point, without spin. A cell counts as relaxed if no force is over 0.15 eV/Å. A learned potential proposes how the ions follow a strain or a field, and directions in which it slides are pinned. That can leave one cell's modulus a fifth too high. The moduli are Voigt's averages, an upper bound. Neighbours are counted within 1.32 times the cation's usual distance to its three nearest anions, and their means are over the cations. The mean bond length averages each kind of bond's median. The formation energy is from the elements' crystals and molecules, whose runs had their own cutoff and k-meshes, with no correction. The electrons' responses are plain r²SCAN's. The spectrum is of independent electrons on a finer mesh, with the empty bands raised by HSE06's shift. Tauc's line is fitted where α is 30,000 to 200,000 per cm, and no gap is given where it ends well below the cells' lowest transitions. The index is at 633 nm, from ε∞ in a finite field, with that spectrum's dispersion.", "check_against_measurements": {"summary": "Against measurements on dense films and bulk glasses of oxides and oxynitrides, this method's mean error, and its root-mean-square error in a change, were: density 1% low and 5% (45 cases); Young's modulus 18% low and 21% (29 cases); index 1% high and 3% (34 cases); dielectric constant κ 3% low and 37% (76 cases); Tauc gap 13% low and 23% (31 cases, and 1 with no value). Over amorphous materials of all sorts, they were 1% high and 2% for 50 bond lengths, and 1% high and 13% for 53 coordination numbers. No formation energy or thermal conductivity was compared.", "properties": {"density": {"bar": "met", "least_change_taken_as_resolved": "12%"}, "Young's modulus": {"bar": "missed, with an error in a change of 21% (23% among films), against a bar of 11% and 64% for predicting no change", "least_change_taken_as_resolved": "26%"}, "refractive index": {"bar": "missed, with an error in a change of 4.1% among films, against a bar of 3.5% and 19% for predicting no change", "least_change_taken_as_resolved": "7%"}, "dielectric constant κ": {"bar": "missed, with an error in a change of 37% (45% among films), against a bar of 15% and 90% for predicting no change", "least_change_taken_as_resolved": "57%"}, "Tauc gap": {"bar": "missed, with an error in a change of 23%, against a bar of 9% and 39% for predicting no change", "least_change_taken_as_resolved": "26%"}, "mean bond length": {"bar": "missed, with an error in a change of 2.7% among films, against a bar of 2% and 22% for predicting no change", "least_change_taken_as_resolved": "4%"}, "mean coordination number": {"bar": "missed, with an error in a change of 13% (15% among films), against a bar of 10% and 69% for predicting no change", "least_change_taken_as_resolved": "17%"}}}, "atoms_in_the_cell": {"Ca": 7, "O": 64, "Si": 27, "Y": 2}, "density_g_per_cm3": 2.666, "youngs_modulus_gpa": 68.469, "mean_coordination": 4.556, "mean_bond_length_angstrom": 1.885, "formation_energy_ev_per_atom": -3.096, "bulk_modulus_gpa": 45.741, "shear_modulus_gpa": 27.376, "failures": [], "structure_from_the_learned_potential": {"cubic_cell_side_angstrom": 11.212, "positions_angstrom": {"Ca": [[7.086, 3.41, 7.927], [1.852, 8.738, 10.934], [6.991, 7.614, 6.037], [4.698, 8.387, 8.839], [3.027, 10.851, 4.544], [4.158, 2.411, 6.641], [2.312, 7.368, 5.264]], "O": [[10.107, 0.364, 6.334], [9.319, 6.455, 6.8], [2.477, 8.759, 8.791], [1.943, 8.95, 3.044], [5.681, 7.543, 10.854], [1.178, 1.092, 1.761], [10.006, 4.731, 4.231], [6.357, 6.26, 4.565], [3.367, 10.207, 0.254], [11.126, 4.292, 10.69], [2.707, 5.681, 6.847], [1.25, 1.306, 6.889], [4.429, 5.278, 0.094], [4.272, 5.999, 8.866], [9.955, 8.556, 1.681], [5.875, 10.806, 0.826], [6.509, 1.609, 6.927], [2.827, 1.381, 8.874], [6.605, 5.004, 9.617], [4.405, 9.71, 2.662], [6.736, 10.131, 6.678], [0.1, 4.878, 7.144], [5.654, 6.387, 2.077], [4.126, 4.909, 3.772], [0.187, 2.04, 9.286], [7.862, 1.62, 2.063], [4.688, 0.343, 5.694], [0.246, 10.029, 7.98], [8.898, 4.068, 6.532], [9.744, 8.934, 6.249], [3.8, 0.936, 2.098], [1.533, 5.172, 4.092], [4.965, 1.083, 10.159], [2.836, 2.959, 5.037], [2.046, 3.531, 8.062], [7.5, 1.09, 10.638], [0.906, 0.28, 4.517], [8.821, 10.403, 8.255], [3.469, 7.55, 1.206], [9.398, 3.661, 8.816], [1.368, 5.847, 9.209], [9.589, 0.351, 3.558], [9.21, 10.964, 0.919], [7.173, 8.167, 8.281], [5.188, 4.479, 6.923], [9.599, 2.278, 0.021], [11.038, 6.238, 2.4], [4.484, 3.414, 9.44], [0.137, 9.96, 0.158], [8.886, 6.266, 0.717], [8.876, 8.822, 10.484], [10.853, 2.602, 5.317], [9.903, 6.021, 9.104], [4.015, 7.446, 3.779], [2.263, 9.385, 6.202], [2.872, 2.377, 0.096], [7.071, 0.421, 4.479], [0.627, 7.636, 7.193], [4.768, 7.265, 6.716], [6.326, 10.303, 9.352], [8.371, 2.635, 4.398], [2.51, 3.308, 2.437], [0.102, 6.958, 11.203], [11.11, 7.029, 4.865]], "Si": [[7.342, 9.772, 8.178], [10.479, 7.479, 6.311], [1.45, 2.029, 8.295], [2.762, 4.007, 3.872], [11.208, 5.789, 10.089], [9.761, 4.997, 7.678], [3.748, 2.08, 10.026], [0.175, 1.119, 5.65], [10.181, 6.981, 1.264], [10.048, 10.253, 7.217], [8.245, 1.19, 3.627], [4.364, 5.804, 7.219], [6.19, 0.169, 10.57], [3.393, 8.425, 2.613], [8.554, 1.21, 0.663], [6.271, 0.377, 5.92], [4.325, 10.754, 1.377], [5.014, 4.908, 9.844], [9.812, 9.563, 0.302], [1.564, 5.041, 7.811], [0.007, 5.699, 3.884], [5.136, 6.17, 3.607], [9.514, 3.475, 5.119], [1.503, 9.051, 7.568], [10.334, 3.036, 10.027], [4.844, 6.717, 0.735], [2.523, 1.907, 1.626]], "Y": [[7.788, 6.958, 10.212], [0.076, 10.712, 2.562]]}}, "structure_relaxed_by_dft": {"cubic_cell_side_angstrom": 11.175, "positions_angstrom": {"Ca": [[7.099, 3.342, 7.941], [1.842, 8.783, 10.901], [6.967, 7.609, 5.985], [4.685, 8.332, 8.801], [2.99, 10.847, 4.538], [4.163, 2.401, 6.612], [2.317, 7.338, 5.242]], "O": [[10.025, 0.395, 6.32], [9.288, 6.433, 6.791], [2.482, 8.751, 8.773], [1.935, 8.924, 3.047], [5.654, 7.488, 10.808], [1.217, 1.091, 1.787], [9.93, 4.745, 4.204], [6.384, 6.227, 4.525], [3.368, 10.206, 0.284], [11.124, 4.289, 10.669], [2.717, 5.619, 6.782], [1.21, 1.306, 6.858], [4.361, 5.237, 0.06], [4.267, 5.958, 8.795], [9.926, 8.543, 1.67], [5.895, 10.749, 0.834], [6.505, 1.563, 6.929], [2.808, 1.312, 8.839], [6.588, 4.958, 9.592], [4.394, 9.701, 2.679], [6.718, 10.067, 6.649], [0.113, 4.85, 7.105], [5.602, 6.297, 2.055], [4.107, 4.891, 3.853], [0.179, 2.011, 9.28], [7.779, 1.641, 2.047], [4.664, 0.336, 5.684], [0.25, 10.022, 7.955], [8.862, 4.05, 6.529], [9.709, 8.918, 6.235], [3.849, 0.989, 2.082], [1.513, 5.135, 4.109], [4.935, 1.058, 10.158], [2.804, 2.887, 5.015], [2.049, 3.491, 8.061], [7.475, 1.107, 10.571], [0.864, 0.258, 4.51], [8.782, 10.375, 8.245], [3.453, 7.536, 1.194], [9.38, 3.657, 8.807], [1.403, 5.831, 9.162], [9.543, 0.41, 3.534], [9.129, 10.934, 0.917], [7.14, 8.11, 8.249], [5.219, 4.445, 6.878], [9.567, 2.296, 0.061], [11.034, 6.235, 2.392], [4.471, 3.365, 9.364], [0.112, 9.977, 0.138], [8.885, 6.234, 0.708], [8.825, 8.791, 10.441], [10.785, 2.611, 5.262], [9.902, 6.011, 9.077], [4.016, 7.415, 3.756], [2.254, 9.362, 6.17], [2.844, 2.386, 0.075], [7.031, 0.414, 4.459], [0.634, 7.617, 7.186], [4.753, 7.24, 6.651], [6.295, 10.255, 9.317], [8.282, 2.662, 4.379], [2.532, 3.34, 2.417], [0.137, 6.963, 11.162], [11.07, 7.013, 4.859]], "Si": [[7.318, 9.715, 8.157], [10.445, 7.462, 6.305], [1.437, 1.99, 8.277], [2.745, 3.983, 3.887], [0.041, 5.785, 10.054], [9.743, 4.982, 7.661], [3.722, 2.047, 9.977], [0.137, 1.132, 5.62], [10.173, 6.968, 1.254], [10.007, 10.241, 7.202], [8.179, 1.216, 3.608], [4.373, 5.764, 7.149], [6.176, 0.158, 10.533], [3.388, 8.407, 2.605], [8.501, 1.228, 0.661], [6.25, 0.35, 5.905], [4.346, 10.745, 1.395], [4.988, 4.863, 9.785], [9.756, 9.55, 0.292], [1.582, 5.003, 7.772], [11.174, 5.684, 3.875], [5.128, 6.128, 3.604], [9.442, 3.488, 5.092], [1.505, 9.036, 7.547], [10.316, 3.034, 10.023], [4.798, 6.664, 0.719], [2.546, 1.931, 1.62]], "Y": [[7.763, 6.902, 10.179], [0.059, 10.695, 2.552]]}}, "run_times": ["melt and quench on the learned potential PET-MAD-S 1.6 (with VASP's single points, to correct its pressure), 6 runs (97 to 102 atoms): 4,007 to 6,619 s each on 4 vCPUs (AMD EPYC, Intel Xeon).", "r²SCAN+rVV10 relaxation in VASP, 6 runs (97 to 102 atoms): 371 to 961 s each on 16 vCPUs (AMD EPYC, Intel Xeon).", "r²SCAN response to a field in VASP, 4 runs (97 to 102 atoms): 1,479 to 2,853 s each on 16 vCPUs (AMD EPYC).", "r²SCAN+rVV10 force constants in VASP, 4 runs (97 to 102 atoms): 430 to 932 s each on 16 vCPUs (AMD EPYC, Intel Xeon).", "r²SCAN+rVV10 elastic constants in VASP, 6 runs (97 to 102 atoms): 957 to 1,688 s each on 16 vCPUs (AMD EPYC).", "HSE06 levels in VASP, 4 runs (97 to 102 atoms): 148 to 294 s each on 16 vCPUs (AMD EPYC, Intel Xeon).", "r²SCAN optical spectrum in VASP, 4 runs (97 to 102 atoms): 398 to 845 s each on 16 vCPUs (AMD EPYC, Intel Xeon)."]}